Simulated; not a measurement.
{"formula": "EuLuCuTe3", "space_group": "Cmcm", "property": "magnetic ground state among collinear orders", "method": {"name": "r²SCAN+rVV10", "program": "dft", "known_error": "On compounds whose moments are Eu's in our tests, it told rightly whether a magnet has a net moment or is an antiferromagnet in 40 of 65, gave a net moment to 25 of the 51 antiferromagnets, and gave moments to all 6 that have no magnetic order. Its competing phases and elements may have used any of our builds. Put on one zero, their energies agreed within 0.13 meV per atom in nine of ten, but about one magnetic run in fifty ended in another state."}, "notes": ["The moments are spins alone, and a site's is that within a sphere whose radius is about 0.4 of its atom's shortest bond.", "The values with spin–orbit coupling rest on a further run, with no atom moved and the spins started along c. All the others leave it out.", "r²SCAN can make the volume of a compound of divalent Eu 5% too small.", "r²SCAN puts europium's filled 4f states too high, so the real gap may be much wider than r²SCAN's.", "The ground state's two gaps alone don't show whether spin–orbit coupling has inverted the bands.", "With spin–orbit coupling a gap in r²SCAN+rVV10 is usually too narrow, unless the bands are inverted, so it needn't be nearer the real one than the gap without."], "caution": "Some of these results are doubtful; see the notes after them.", "structure": {"cell": {"a": 4.257, "b": 14.195, "c": 11.074}, "sites": [["Eu", "4c", 0, 0.2434, 0.25], ["Lu", "4a", 0, 0, 0], ["Cu", "4c", 0, 0.5294, 0.25], ["Te", "4c", 0, 0.9192, 0.25], ["Te", "8f", 0, 0.3584, 0.5625]], "relaxed_in": "r²SCAN+rVV10", "starting_structure": "a calculated one from the Open Quantum Materials Database"}, "values": {"magnetic_order": "ferromagnetic", "kind_of_order_is_decided_in_this_method": false, "net_moment_μB_per_formula_unit": 7.0, "magnetisation_T": 0.49, "site_moments_μB": {"Eu": 6.92}, "with_spin_orbit": {"sizes_of_spin_moments_μB": {"Eu": 6.89}, "net_spin_moment_μB_per_formula_unit": 6.98}, "without_it_on_the_same_k_points": {"sizes_of_spin_moments_μB": {"Eu": 6.92}, "net_spin_moment_μB_per_formula_unit": 7.0}, "list_of_orders": [{"order": "parallel spins", "energy_meV_per_magnetic_atom": 0}, {"order": "spins opposed in none of the Eu–Eu pairs at 4.26 Å, half at 5.93 Å and none at 7.41 Å", "energy_meV_per_magnetic_atom": 0.6}, {"order": "spins opposed in none of the Eu–Eu pairs at 4.26 Å, none at 5.93 Å and all at 7.41 Å", "energy_meV_per_magnetic_atom": 1.0}, {"order": "spins opposed in none of the Eu–Eu pairs at 4.26 Å, all at 5.93 Å and none at 7.41 Å", "energy_meV_per_magnetic_atom": 1.3}, {"order": "spins opposed in all of the Eu–Eu pairs at 4.26 Å, half at 5.93 Å and half at 7.41 Å", "energy_meV_per_magnetic_atom": 4.4}]}, "ground_state": {"method": "r²SCAN+rVV10", "program": "dft", "energy_above_hull_meV_per_atom": 0}, "notes_on_the_results": {"notes": ["By their coarse meshes of k-points, the list's energies can be several meV off.", "The magnetic order is undecided, since the lowest states are too close to rank with confidence. One of them has opposed spins and no net moment, and the values are for another.", "This is the lowest state found from seven collinear starts. The list's distances and energies, per Eu, are from rougher runs with fewer k-points, on the structure relaxed from parallel spins. With the full k-points, and relaxed only where that promised a gain, the best other state of short period (spins opposed in none of the pairs at 4.26 Å, none at 5.93 Å and all at 7.41 Å) lies 1.0 meV per Eu higher. An order that turns over less often, as with two layers up and two down, or unevenly, as with one spin in four, lies closer to parallel spins, at +0.6 meV per Eu with the full k-points, but isn't counted as the best other state. The list leaves out further states, from +1.4 up."]}}